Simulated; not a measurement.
{"formula": "HfSe5", "space_group": "Cmcm", "property": "relaxed structure and formation energy", "method": {"name": "r²SCAN+rVV10", "program": "dft", "known_error": "On layered crystals in our tests, it missed measured formation enthalpies by 0.08 eV per atom and volumes by 1.9% on average. Its competing phases and elements may have used any of our builds. Put on one zero, their energies agreed within 0.13 meV per atom in nine of ten, but about one magnetic run in fifty ended in another state."}, "notes": ["A learned potential took the relaxation's first steps, and DFT finished it. No distortion of lower symmetry was looked for, except any that an order of spins or orbitals brings, so the crystal may be unstable against one.", "The values with spin–orbit coupling rest on a further run, with no atom moved. All the others leave it out.", "The hull is built from a list of measured and predicted phases of these elements, in the same method. Most of those were relaxed by a learned potential and then loosely by DFT, which in a few left the potential's cell as it was.", "In our tests the cohesive energies of 22 transition metals missed by 0.4 eV per atom on average, and a compound carries its elements' errors in proportion.", "A label such as Se1 counts that element's sites, in the structure's order.", "The formation energy is relative to hcp Hf and trigonal Se.", "Our list of phases has no other structure of this formula, so none was compared.", "Its two gaps alone don't show whether spin–orbit coupling has inverted the bands."], "caution": "Some of these results are doubtful; see the notes after them.", "values": {"formation_energy_eV_per_atom": -0.753, "energy_above_hull_meV_per_atom": 29, "cohesive_energy_eV_per_atom": 4.12, "band_gap_eV": 0.0, "states_at_fermi_level_per_eV_per_atom": 0.004, "unenhanced_sommerfeld_coefficient_mJ_per_K2_per_mol_of_atoms": 0.009, "density_g_per_cm3": 6.1, "volume_Å3_per_atom": 25.99, "magnetic_order": "none", "formation_energy_with_spin_orbit_eV_per_atom": -0.751, "band_gap_with_spin_orbit_eV": 0.14, "dimensions_of_bonding": 2, "is_polar": false, "nearest_neighbours_Å": {"Se–Se": 2.38, "Hf–Se": 2.71}, "neighbours": {"Hf": "8 Se (4 at 2.71, 2 at 2.72 and 2 at 2.74 Å)", "Se1": "2 Hf at 2.72 Å (85° apart) and 4 Se at 3.03 Å", "Se2": "4 Se (2 at 2.54 and 2 at 3.03 Å) and 1 Hf at 2.74 Å", "Se3": "1 Se at 2.38 Å and 2 Hf at 2.71 Å"}, "shortest_distances_of_other_pairs_Å": {"Hf–Hf": 3.68}, "lowest_mixture_of_other_formulas": [{"formula": "HfSe3", "space_group": "P2_1/m", "share_of_atoms": 0.667, "formation_energy_eV_per_atom": -1.173, "structure_is_from": "the Materials Project"}, {"formula": "Se", "share_of_atoms": 0.333}], "energy_above_that_mixture_meV_per_atom": 29}, "structure": {"cell": {"a": 3.679, "b": 13.747, "c": 12.333}, "sites": [["Hf", "4c", 0, 0.178, 0.25], ["Se", "4c", 0, 0.8235, 0.25], ["Se", "8f", 0, 0.2829, 0.0606], ["Se", "8f", 0, 0.4382, 0.6536]], "relaxed_in": "r²SCAN+rVV10", "before_relaxation": {"source": "a calculated one from the Open Quantum Materials Database", "space_group": "Cmcm", "cell": {"a": 3.698, "b": 14.477, "c": 12.424}, "sites": [["Hf", "4c", 0, 0.1819, 0.25], ["Se", "4c", 0, 0.8214, 0.25], ["Se", "8f", 0, 0.2819, 0.0613], ["Se", "8f", 0, 0.4286, 0.6533]]}}, "notes_on_the_results": {"notes": ["The states at the Fermi level are averaged over about 0.1 eV. The mesh of k-points doesn't resolve so few, so they and the Sommerfeld coefficient are only rough.", "Through its 8 Se, Hf shares faces with 2 Hf.", "The strongest bonds, judged by their lengths, form layers, and the shortest contact between those is Se–Se at 3.94 Å.", "No moments survive from a start with parallel spins.", "Any gap is under 0.05 eV, as the valence and conduction bands touch or nearly do. They are at most 0.01 eV apart.", "Its bands, in r²SCAN+rVV10, touch or overlap only slightly, and that functional can close a real gap."]}, "run_times": {"relaxation_and_ground_state": ["The learned potential PET-MAD, first guess at the structure, which DFT may not use (12 atoms): 12 s on 4 vCPUs (Intel Xeon).", "r²SCAN+rVV10 single point (12 atoms, 40 k-points, spin-polarised): 3 s on one H100 GPU.", "r²SCAN+rVV10 single point, 3 runs (12 atoms): from 7 s (48 k-points, light settings) to 28 s (160 k-points) on 4 vCPUs, summing to 49 s.", "r²SCAN+rVV10 relaxation, 2 runs (12 atoms): 42 s (80 k-points, 8 steps) and 66 s (180 k-points, 5 steps) on 4 vCPUs.", "r²SCAN+rVV10 single point with band energies, 5 runs (12 atoms, 80 k-points): from 18 s (bands at 57 k-points) to 33 s (bands at 34 k-points) on 4 vCPUs, summing to 2.3 min.", "r²SCAN+rVV10 single point with band energies (12 atoms, 80 k-points, bands at 501 k-points): 48 s on 16 vCPUs (Intel Xeon).", "r²SCAN+rVV10 single point with band energies (12 atoms, 80 k-points, bands at 41 k-points): 3 s on one H100 GPU.", "r²SCAN+rVV10 single point with density of states (12 atoms, 96 k-points, 768-point k-mesh for the density of states): 5 s on one H100 GPU.", "r²SCAN+rVV10+SOC single point with density of states (12 atoms, 96 k-points, 768-point k-mesh for the density of states): 8.8 min on 16 vCPUs (AMD EPYC).", "r²SCAN+rVV10+SOC single point with band energies (12 atoms, 96 k-points, bands at 14 k-points): 61 s on 4 vCPUs (AMD EPYC 9R45).", "r²SCAN+rVV10+SOC single point with band energies (12 atoms, 96 k-points, with a search for the band edges over many further k-points): 9 s on one H100 GPU.", "Together these used 3.0 vCPU-hours and 21 s of an H100."]}}